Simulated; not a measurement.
{"formula": "LiAg2VSe4", "space_group": "I-42m", "property": "relaxed structure and formation energy", "method": {"name": "r²SCAN+rVV10", "program": "dft"}, "notes": ["A learned potential took the relaxation's first steps, and DFT finished it. No distortion of lower symmetry was looked for, except any that an order of spins or orbitals brings, so the crystal may be unstable against one.", "The hull is built from a list of measured and predicted phases of these elements, in the same method. Most of those were relaxed by a learned potential and then loosely by DFT, which in a few left the potential's cell as it was.", "In our tests the cohesive energies of 22 transition metals missed by 0.4 eV per atom on average, and a compound carries its elements' errors in proportion.", "The formation energy is relative to bcc Li, fcc Ag, bcc V and trigonal Se.", "Our list of phases has no other structure of this formula, so none was compared.", "r²SCAN+rVV10 puts Cu's and Ag's filled d levels too high, so such a compound's gap is typically 0.6 to 1.1 eV too narrow, and can close."], "caution": "Some of these results are doubtful; see the notes after them.", "structure": {"cell": {"a": 5.867, "c": 11.381}, "sites": [["Li", "2a", 0, 0, 0], ["Ag", "4d", 0, 0.5, 0.25], ["V", "2b", 0, 0, 0.5], ["Se", "8i", 0.2291, 0.2291, 0.3883]], "relaxed_in": "r²SCAN+rVV10", "before_relaxation": {"source": "a calculated one from the Alexandria database", "space_group": "I-42m", "cell": {"a": 5.955, "c": 11.544}, "sites": [["Li", "2a", 0, 0, 0], ["Ag", "4d", 0, 0.5, 0.25], ["V", "2b", 0, 0, 0.5], ["Se", "8i", 0.2278, 0.2278, 0.3885]]}}, "values": {"formation_energy_eV_per_atom": -0.57, "energy_above_hull_meV_per_atom": 73, "cohesive_energy_eV_per_atom": 3.53, "band_gap_eV": 0.34, "gap_is_direct": false, "least_direct_gap_eV": 0.72, "density_g_per_cm3": 5.0, "volume_Å3_per_atom": 24.49, "magnetic_order": "none", "dimensions_of_bonding": 3, "is_polar": false, "nearest_neighbours_Å": {"V–Se": 2.29, "Li–Se": 2.58, "Ag–Se": 2.61}, "neighbours": {"Li": "4 Se at 2.58 Å [LiSe₄ tetrahedron, angles 104 to 121°]", "Ag": "4 Se at 2.61 Å [AgSe₄ tetrahedron]", "V": "4 Se at 2.29 Å [VSe₄ tetrahedron]", "Se": "1 V at 2.29 Å, 1 Li at 2.58 Å and 2 Ag at 2.61 Å"}, "lowest_mixture_of_other_formulas": [{"formula": "LiV2Se4", "space_group": "C2/m", "share_of_atoms": 0.438, "formation_energy_eV_per_atom": -1.047, "structure_is_by_analogy": true}, {"formula": "Ag2Se", "space_group": "P2_12_12_1", "share_of_atoms": 0.281, "formation_energy_eV_per_atom": -0.125, "structure_is_from": "the Materials Project"}, {"formula": "AgSe2", "space_group": "Pa-3", "share_of_atoms": 0.188, "formation_energy_eV_per_atom": -0.088, "structure_is_by_analogy": true}, {"formula": "Li2Se", "space_group": "Fm-3m", "share_of_atoms": 0.094, "formation_energy_eV_per_atom": -1.42, "structure_is_from": "the Materials Project"}], "energy_above_that_mixture_meV_per_atom": 73}, "notes_on_the_results": {"notes": ["With a gap as narrow as this crystal's, r²SCAN+rVV10 can put the wrong valley lowest, as it does in Ge.", "Through its 4 Se, Li shares corners with 8 Ag and 4 V. Through its 4 Se, Ag shares corners with 4 Li, 4 Ag (Ag–Se–Ag 105°) and 4 V. Through its 4 Se, V shares corners with 4 Li and 8 Ag.", "No lower state came from starting with parallel spins.", "The band gap is indirect, from the zone-boundary point k = (0.5, 0.5, 0) to the zone-boundary point k = (0, 0, 1). The least direct gap lies at the zone-boundary point k = (0, 0, 1). Here k is in the reciprocal axes of the conventional cell."], "on_the_method": {"known_error": "On compounds with a large volume per atom in our tests, it missed measured formation enthalpies by 0.06 eV per atom and volumes by 1.7% on average. Its competing phases and elements may have used any of our builds. Put on one zero, their energies agreed within 0.13 meV per atom in nine of ten, but about one magnetic run in fifty ended in another state."}}, "run_times": {"relaxation_and_ground_state": ["The learned potential PET-OMat, first guess at the structure, which DFT may not use (8 atoms): 9 s on 4 vCPUs (Intel Xeon).", "r²SCAN+rVV10 single point, 5 runs (8 atoms): from 6 s (75 k-points, light settings) to 18 s (75 k-points, spin-polarised) on 4 vCPUs (Intel Xeon), summing to 67 s.", "r²SCAN+rVV10 relaxation (8 atoms, 5×5×5 k-mesh, 5 steps): 23 s on 4 vCPUs (Intel Xeon).", "r²SCAN+rVV10 single point with band energies, 2 runs (8 atoms, 147 k-points): 8 s (bands at 7 k-points) and 35 s (bands at 71 k-points) on 4 vCPUs (Intel Xeon).", "Together these used 9.5 vCPU-minutes."]}}